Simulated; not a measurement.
{"formula": "Fe2AlB2", "space_group": "P4/mbm", "property": "orbital make-up of the electronic states", "method": {"name": "r²SCAN, with Löwdin's projections of the states", "program": "our DFT code", "known_error": "In our tests on 61 crystals, our DFT code and VASP agreed within 0.05 eV on a centre and 1 point on a share nine times in ten, but another choice of orbitals often changes a share by 10 to 60% of itself, and typically moves a centre by 0.1 eV, or by 0.3 for an early metal's d and 0.7 for a metal's p."}, "notes": ["Our DFT code projects the states on free atoms' orbitals, made orthogonal by Löwdin's method, and our own script averages over energy, so counts and shares are approximate.", "A shell's centre is the mean energy of the middle 80% of its filled states, over all its element's atoms, and its marks are the means around their 10% and 90% points. Its count includes its share of the bonds, so a formally empty shell has one too.", "Energies are from the Fermi level, and states are counted down to −12 eV, or −17 for Al 3p and B 2p. A shell may have gaps between its marks, so its centre is a mean and needn't be a level. Weight in a distant band can pull a mark far out, and the centre too.", "Densities of states are of both spins, and are converged to about 5%, except beside narrow peaks and in dips. Those at the Fermi level are averaged over about 0.1 eV, so beside a steep edge they take in its tail.", "The rest of the states lies in shells that aren't named, such as most elements' outer s, or in no orbital, as between the atoms. Most metals' empty p shells aren't projected on, so their neighbours' counts and shares take in part of that weight.", "The remaining notes are on the crystal's structure and ground state.", "r²SCAN puts the magnetic metals Cr, Fe and Co too low in energy beside many of their compounds, so one that has been made can seem unstable, most of all where that element is among its competing phases.", "r²SCAN can give a metal moments that are too large, or that the real one lacks, and can choose the wrong order."], "caution": "The crystal's structure or ground state is in some doubt; see the notes after the results.", "structure": {"cell": {"a": 5.546, "c": 2.861}, "sites": [["Fe", "4g", 0.1736, 0.6736, 0], ["Al", "2b", 0, 0, 0.5], ["B", "4h", 0.3875, 0.8875, 0.5]], "relaxed_in": "r²SCAN", "starting_structure": "a calculated one from the Alexandria database"}, "values": {"filled_shells": {"Fe 3d": {"electrons_per_atom": 6.9, "centre_eV": -2.73, "lower_mark_eV": -5.6, "upper_mark_eV": -0.9}, "Al 3p": {"electrons_per_atom": 2.1, "centre_eV": -5.84, "lower_mark_eV": -11.3, "upper_mark_eV": -1.9}, "B 2p": {"electrons_per_atom": 2.7, "centre_eV": -5.37, "lower_mark_eV": -9.6, "upper_mark_eV": -2.0}}, "states_at_the_fermi_level_per_eV_per_atom": 0.1, "mean_states_per_eV_per_atom_in_ranges_from_the_fermi_level": {"−1.5 to 0 eV": 0.54, "−0.3 to 0 eV": 0.12, "0 to 0.3 eV": 0.097, "0 to 1.5 eV": 0.32}, "shares_at_the_fermi_level_percent": {"Fe 3d": 53, "B 2p": 29, "Al 3p": 10, "the rest": 8}, "states_at_the_fermi_level_per_eV_per_atom_of_its_element": {"Fe 3d": 0.14, "Al 3p": 0.051, "B 2p": 0.075}}, "ground_state": {"method": "r²SCAN", "program": "our DFT code", "energy_above_hull_meV_per_atom": 23, "magnetic_order": "ferromagnetic"}, "notes_on_the_results": {"notes": ["Within 1.5 eV of the Fermi level the density of states, per eV and atom and averaged over about 0.1 eV, is highest (0.96) at −1.10 eV. It stays above half of that from −1.98 to −0.58 eV, which reaches beyond those 1.5 eV. Within 1.5 eV of the Fermi level it is lowest (0.087) at +0.10 eV.", "The remaining notes are on the crystal's structure and ground state.", "The crystal lies 23 meV per atom above another structure of this formula, one from our own calculations in space group Pbam.", "Another structure of this formula, a measured one (COD 1530233) in space group Cmmm, lies 18 meV per atom below the crystal."]}, "run_times": {"this_property": ["Our DFT code, r²SCAN single point with density of states (10 atoms, 588 k-points, 3,312-point k-mesh for the density of states, spin-polarised): 28 s on 16 vCPUs (AMD EPYC)."]}}